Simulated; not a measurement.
{"formula": "CsMnH3", "space_group": "P6_3/mmc", "property": "magnetocrystalline anisotropy and orbital moments", "method": {"name": "r²SCAN with spin–orbit coupling, in the projected form, by second variation, without the spins' canting", "program": "dft", "known_error": "On insulators with first-row d³ or high-spin d⁵ ions in our tests, it missed the measured anisotropy by up to 0.35 meV per magnetic atom. On eight of those in the DFT code, second variation missed by up to 0.13 meV, which was half of that crystal's measured value, and gave the wrong sign for one with a tiny anisotropy. r²SCAN has no unique form for spins that can tilt. On 60 random magnets with small cells, in the DFT code but with older PAW data and coarser k-meshes, the spin–orbit part in its multicollinear form, which we trust less, differed from the projected form's by a median of 21%, and had the other sign for 6."}, "notes": ["These values belong to the calculated collinear order, which may well not be the real one, and another order would have others.", "The anisotropy is for 0 K, and includes the dipolar energy. We haven't tested the orbital moments against measurements.", "The remaining notes are on the crystal's structure and ground state.", "r²SCAN can choose the wrong magnetic order, or give one to a crystal that really has none."], "caution": "The crystal's structure or ground state is in some doubt; see the notes after the results.", "values": {"anisotropy_constant_MJ_per_m3": -0.11, "anisotropy_energy_meV_per_magnetic_atom": -0.062, "easy_plane_at_right_angles_to": "c", "direction_is_clear_of_the_known_error": false, "orbital_moments_μB": {"spins along c": {"Mn": 0.007}, "spins along [120]": {"Mn": 0.004}}}, "structure": {"cell": {"a": 6.381, "c": 5.151}, "sites": [["Cs", "2c", "1/3", "2/3", 0.25], ["Mn", "2a", 0, 0, 0], ["H", "6h", 0.8712, 0.7424, 0.25]], "relaxed_in": "r²SCAN", "starting_structure": "a calculated one, made by putting other elements into a structure from the Materials Project or the Crystallography Open Database and relaxing it with the learned potential PET-OMat"}, "ground_state": {"method": "r²SCAN", "program": "dft", "energy_above_hull_meV_per_atom": 11, "magnetic_order": "antiferromagnetic"}, "notes_on_the_results": {"notes": ["In the calculated order, spins are opposed in all of the Mn–Mn pairs at 2.58 Å. The real crystal's pattern can be another.", "Spin–orbit coupling is added to the collinear state by second variation. In r²SCAN the spin moments within atomic spheres are Mn ±3.57 μB. Without spin–orbit coupling, and on a rough k-mesh, the gap is about 1.2 eV.", "The spins come out lying in the plane at right angles to c. Along c they cost 0.062 meV per magnetic atom more, so K = −0.110 MJ/m³. In our tests on insulators semilocal functionals have missed by as much as this K, so which direction is easiest is in some doubt. The order has less symmetry than the crystal, and this is for the domain whose spins are reversed by the shortest step along [110] and kept by that along a.", "In meV per magnetic atom, the energy along [120] less that along c is made of +0.078 from spin–orbit coupling in second variation and −0.140 from the dipolar fields between the atoms (without a sample's shape). Half the change in each element's spin–orbit energy is Cs −0.012, Mn +0.090, H +0.000. That splits what two elements cause together equally between them, and would add up to the first part if second order were exact.", "Orbital moments are means over a site's atoms, projected on orthogonalised (Löwdin) atomic orbitals, in second variation, and positive where parallel to the atom's spin.", "The dipolar part is summed over the spin density of the run without spin–orbit coupling. It leaves out each atom's field on itself, taking an atom to be all the points that lie nearest to it. With touching spheres as the atoms, it would be −0.163 meV per magnetic atom, in place of −0.140.", "In its projected form, r²SCAN sees the spin density only along the direction that is being tested, so a tilt of the spins away from that direction has no exchange field. Symmetry lets the spins cant when they lie along some of these directions. The projected form leaves out the energy of that canting, which can exceed the whole anisotropy, and reverse its sign. Second variation in the multicollinear form, which includes canting but can also give an ion a false anisotropy, above all one of spin ½, would make the whole energy along [120] less that along c +0.105 meV per magnetic atom, in place of −0.062, and c the easiest direction.", "The finest k-mesh has 240 points, with a smearing of 0.05 eV. The directions are compared by their free energies at that smearing. The PAW data and the cutoff, of 561 eV, are the defaults of the DFT code.", "The remaining notes are on the crystal's structure and ground state.", "Against the structure on which the magnetic orders were first compared, the lowest one's relaxation strains the crystal by up to 2.8% and shifts atoms by up to 0.06 Å.", "Without a U, the gap in r²SCAN of a compound with moments on an open d shell can be several times too narrow."]}, "run_times": {"this_property": ["r²SCAN single point (20 atoms, 30 k-points, spin-polarised): 14 s on 4 vCPUs (Intel Xeon).", "NumPy and SciPy, dipolar sum over the spin density: 16 s on 4 vCPUs (Intel Xeon).", "r²SCAN single point with force-theorem magnetic anisotropy, continued from the converged state, 3 runs (20 atoms, 30 k-points, spin-polarised): from 58 s to 3.2 min (240-point k-mesh for the non-self-consistent bands) on 4 vCPUs (Intel Xeon), summing to 6.8 min.", "Together these used 29 vCPU-minutes."]}}